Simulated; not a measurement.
{"formula": "BaPd5Ge3", "space_group": "Cmcm", "property": "orbital make-up of the electronic states", "method": {"name": "r²SCAN, with Löwdin's projections of the states", "program": "our DFT code", "known_error": "In our tests on 61 crystals, our DFT code and VASP agreed within 0.05 eV on a centre and 1 point on a share nine times in ten, but another choice of orbitals often changes a share by 10 to 60% of itself, and typically moves a centre by 0.1 eV, or by 0.3 for an early metal's d and 0.7 for a metal's p."}, "notes": ["Our DFT code projects the states on free atoms' orbitals, made orthogonal by Löwdin's method, and our own script averages over energy, so counts and shares are approximate.", "A shell's centre is the mean energy of the middle 80% of its filled states, over all its element's atoms, and its marks are the means around their 10% and 90% points. Its count includes its share of the bonds, so a formally empty shell has one too.", "Energies are from the Fermi level, and states are counted down to −12 eV, or −17 for Ba 5p, Ge 4s and Ge 4p. A shell may have gaps between its marks, so its centre is a mean and needn't be a level. Weight in a distant band can pull a mark far out, and the centre too.", "Densities of states are of both spins, and are converged to about 5%, except beside narrow peaks and in dips. Those at the Fermi level are averaged over about 0.1 eV, so beside a steep edge they take in its tail.", "The rest of the states lies in shells that aren't named, such as most elements' outer s, or in no orbital, as between the atoms. Most metals' empty p shells aren't projected on, so their neighbours' counts and shares take in part of that weight.", "The empty d shell of Ba is projected on for the shares, and not for the counts.", "The d shell of Ba is wide enough to take in part of the neighbours' states, so its weight at the Fermi level can be too high.", "These states are calculated without spin–orbit coupling, which would split Ba 5p."], "values": {"filled_shells": {"Ba 5p": {"electrons_per_atom": 6.0, "centre_eV": -13.56, "lower_mark_eV": -13.9, "upper_mark_eV": -12.8}, "Pd 4d": {"electrons_per_atom": 9.3, "centre_eV": -3.29, "lower_mark_eV": -5.1, "upper_mark_eV": -1.7}, "Ge 4s": {"electrons_per_atom": 1.5, "centre_eV": -8.87, "lower_mark_eV": -10.4, "upper_mark_eV": -2.5}, "Ge 4p": {"electrons_per_atom": 2.9, "centre_eV": -3.4, "lower_mark_eV": -5.8, "upper_mark_eV": -0.5}}, "states_at_the_fermi_level_per_eV_per_atom": 0.4, "mean_states_per_eV_per_atom_in_ranges_from_the_fermi_level": {"−1.5 to 0 eV": 0.52, "−0.3 to 0 eV": 0.44, "0 to 0.3 eV": 0.33, "0 to 1.5 eV": 0.38}, "shares_at_the_fermi_level_percent": {"Ge 4p": 40, "Pd 4d": 36, "Ba 5d": 10, "Ge 4s": 5, "the rest": 9}, "states_at_the_fermi_level_per_eV_per_atom_of_its_element": {"Ba 5d": 0.37, "Pd 4d": 0.25, "Ge 4s": 0.06, "Ge 4p": 0.48}}, "structure": {"cell": {"a": 3.982, "b": 13.08, "c": 12.999}, "sites": [["Ba", "4c", 0, 0.1586, 0.25], ["Pd", "4a", 0, 0, 0], ["Pd", "8f", 0, 0.1995, 0.568], ["Pd", "8f", 0, 0.4472, 0.1443], ["Ge", "4c", 0, 0.8878, 0.25], ["Ge", "8f", 0, 0.3816, 0.5362]], "relaxed_in": "r²SCAN", "starting_structure": "a calculated one from the Alexandria database"}, "ground_state": {"method": "r²SCAN", "program": "our DFT code", "energy_above_hull_meV_per_atom": 0, "magnetic_order": "none"}, "notes_on_the_results": {"notes": ["Within 1.5 eV of the Fermi level the density of states, per eV and atom and averaged over about 0.1 eV, is highest (0.86) at −1.45 eV. Within 1.5 eV of the Fermi level it is lowest (0.30) at +0.20 eV."]}, "run_times": {"this_property": ["Our DFT code, r²SCAN single point with density of states, 2 runs (18 atoms, 243 k-points, 1,445-point k-mesh for the density of states): 57 to 71 s each on 16 vCPUs (AMD EPYC).", "Of these, the runs added for the analysis of the shells (methods run: r²SCAN) used 15 vCPU-minutes.", "Of these, the runs added for the analysis of the Fermi level (methods run: r²SCAN) used 19 vCPU-minutes.", "A calculation may also rest on runs that weren't added for it."]}}